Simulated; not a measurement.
{"formula": "Sr2WO5", "space_group": "C2/c", "property": "band gap", "method": {"name": "HSE06, without phonons or spin–orbit coupling, but for the values that name the coupling", "program": "dft", "known_error": "In our tests on 25 oxides of early transition metals to which it gave 2 to 4 eV, HSE06 missed the measured gap, mostly an edge of absorption, by 0.4 eV on average, and was usually too wide."}, "notes": ["The change that spin–orbit coupling makes to the gap is from HSE06 made self-consistent with it.", "Coordinates of k are in the reciprocal axes of the conventional cell."], "caution": "The crystal's structure or ground state is in some doubt; see the notes after the results.", "structure": {"cell": {"a": 11.365, "b": 5.675, "c": 7.717, "beta": 109.68}, "sites": [["Sr", "8f", 0.172, 0.474, 0.3356], ["W", "4a", 0, 0, 0], ["O", "4e", 0, 0.0697, 0.25], ["O", "8f", 0.1267, 0.2361, 0.5881], ["O", "8f", 0.129, 0.2256, 0.0394]], "relaxed_in": "r²SCAN", "starting_structure": "a calculated one from the Alexandria database"}, "values": {"band_gap_eV": 3.86, "gap_type": "indirect", "valence_top_at": "zone-boundary point k = (1, 0, 0)", "conduction_bottom_at": "Γ", "least_direct_gap_eV": 4.17, "least_direct_gap_at": "Γ", "band_gap_with_spin_orbit_eV": 3.82, "least_direct_gap_with_spin_orbit_eV": 4.13}, "measured": ["Measured on Sr2WO5 (Pna21): band gap 4.0 eV (powder, UV-vis diffuse reflectance)."], "ground_state": {"method": "r²SCAN", "program": "dft", "energy_above_hull_meV_per_atom": 64, "band_gap_eV": 2.86, "band_gap_with_spin_orbit_eV": 2.81, "magnetic_order": "none"}, "notes_on_the_results": {"notes": ["The remaining notes are on the crystal's structure and ground state.", "The crystal lies 64 meV per atom above another structure of this formula, one from our own calculations in space group C2/m.", "Another structure of this formula, one from the Materials Project in space group Pnma, lies 51 meV per atom below the crystal."]}, "run_times": {"this_property": ["HSE06 single point with band energies, 2 runs (16 atoms): 14 s (18 k-points, bands at 1 k-point) and 16 s (45 k-points, bands at 4 k-points) on 16 vCPUs (AMD EPYC).", "HSE06+SOC single point with band energies (16 atoms, 18 k-points, bands at 1 k-point): 59 s on 16 vCPUs (AMD EPYC).", "Together these used 24 vCPU-minutes."]}}